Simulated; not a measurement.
{"formula": "CaTiIr2Si", "space_group": "I-4m2", "property": "band gap", "method": {"name": "HSE06, without phonons or spin–orbit coupling", "program": "dft", "known_error": "In our tests HSE06 closed several narrow gaps, of up to 0.3 eV, and an optical one of 0.75 eV. A zero can also be false where the real crystal has a lower symmetry."}, "structure": {"cell": {"a": 4.01, "c": 11.163}, "sites": [["Ca", "2a", 0, 0, 0], ["Ti", "2c", 0, 0.5, 0.25], ["Ir", "4e", 0, 0, 0.3814], ["Si", "2d", 0, 0.5, 0.75]], "relaxed_in": "r²SCAN", "starting_structure": "a calculated one from the Open Quantum Materials Database"}, "values": {"band_gap_eV": 0.0, "band_gap_with_spin_orbit_eV": null}, "ground_state": {"method": "r²SCAN", "program": "dft", "energy_above_hull_meV_per_atom": 69, "band_gap_eV": 0.0, "band_gap_with_spin_orbit_eV": 0.0, "magnetic_order": "none"}, "notes_on_the_results": {"notes": ["HSE06 with spin–orbit coupling wasn't run, since so plain a metal would have no gap with it either."]}, "run_times": {"this_property": ["HSE06 single point with band energies (5 atoms, 243 k-points, bands at 9 k-points): 20 s on 16 vCPUs (AMD EPYC)."]}}